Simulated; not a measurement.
{"material": "amorphous SiO₂/largely crystalline HfO₂ with an oxide layer of 50% Mg and 50% Ti", "family": "dipole layers between amorphous silica and largely crystalline hafnia", "design": {"dopant": "Mg", "codopant": "Ti", "share": 50}, "added_cations_1e14_per_cm2": {"Mg": 3.63, "Ti": 3.63}, "method": "Learned potentials made this structure. NEP89 quenched the two films, and PET-MAD relaxed them, and then, with every mass set to 25 u, melted the middle of the stack at 5000 K, held it at 3200 K for 4.5 ps, cooled it to 1400 K in 9 ps and then to 100 K, and relaxed it. r²SCAN at 500 eV (PAW, Γ point, dipole correction) then relaxed it for up to 12 steps, towards 0.12 eV/Å. Atoms tagged 0 stayed where the potentials put them, and those tagged 2 moved as one body. The undoped stacks' and crystalline oxides' values were calculated beforehand in the DFT code, with the same PAW files. A threshold shift is the vacuum step of a blank, which is the same stack with a layer of HfO₂, less this stack's.", "check_against_measurements": "This method missed its check: for six elements, differences between mean shifts were 0.32 V off, where 0.25 was allowed and predicting no change gives 0.44. That supports a large change's direction, and not its size. The other quantities are unchecked. Measured with Ti alone, in other stacks: about +0.25 V for 1 nm of its oxide (Maeng et al., Applied Physics Letters 96, 082905, 2010).", "limits": "There is no silicon channel, gate metal or fixed charge, and the layer was put at the interface by hand. The potentials have no explicit long-range electrostatics. PET-MAD's energies favour large dipoles more than r²SCAN's do, so it probably exaggerates differences between layers. The slab's free faces can set its gap. The melt's height is fixed by an assumed volume for each oxide, which the added thickness mostly repeats.", "note": "This is one small glass. Its step scatters from glass to glass by 0.6 to 1.2 V, depending on the layer, so only the mean of many is a prediction. A state's shares are as the DFT code divides it among the atoms, and another division would give other shares.", "zero_of_the_shifts": "The blank only adds HfO₂ to HfO₂, which should shift nothing, yet its vacuum step lies 0.26 ± 0.05 V from that of the stack with no layer, for an unknown cause. So the zero of these shifts is unsure by about that much, and those from the blank were mostly more negative than the measured ones. This layer's mean shift is negative from the blank and positive from the stack with no layer, so the calculation doesn't show which way it moves a threshold.", "threshold_shift_of_all_cells_V": {"mean": -0.203, "standard_error": 0.084, "cells": 128, "mean_from_the_stack_with_no_layer": 0.062}, "r2SCAN": {"vacuum_step_hafnia_less_silica_eV": -0.399, "slab_gap_eV": 3.124, "highest_filled_state_shares": {"Si": 0.0, "O": 0.95, "Hf": 0.05, "Mg": 0.0, "Ti": 0.0}, "lowest_empty_state_shares": {"Si": 0.0, "O": 0.21, "Hf": 0.06, "Mg": 0.0, "Ti": 0.73}, "threshold_shift_V": -1.005, "largest_force_left_eV_per_angstrom": 0.112, "dopants": {"Mg": {"effective_coordination_number": 4.33, "oxygen_bond_angstrom": 2.038, "share_of_its_oxygens_on_Si": 0.41, "share_of_its_oxygens_on_Hf": 0.47}, "Ti": {"effective_coordination_number": 4.2, "oxygen_bond_angstrom": 1.842, "share_of_its_oxygens_on_Si": 0.22, "share_of_its_oxygens_on_Hf": 0.67}}, "Si_O_Si_bridges": 45, "oxygens_on_one_Si": 6, "O_O_bonds": 0}, "structure_from_the_learned_potentials": {"cell_angstrom": [10.5, 10.5, 28.0], "elements": "Si O Si O O Si Si O Si O O O O Si O Si O O O O Si O Si O O Si Si Si O O O O Si O O Si O O O Si O O O Si O Si O O O O O O O Si Si O O O O O O O Si Si Si O Si O O Si O O O Hf O O O Hf Hf O Hf O O O O O O O O O O Hf O O O Hf O O O Hf O O O O O Hf O O O Hf O Hf O Hf Hf O Hf O O O O O Hf Hf O Hf Hf O O O Hf O Hf Hf O O Hf O O O Hf O Hf Hf O O O Mg Ti O Mg O Mg Ti O O Ti O O O O Ti O Mg", "tags": "00001100011011111111101000011110101011010100110101001100111000000000110012211121221212212221111111212211222122122122121112221111221221122122211111111111111111111111", "positions_angstrom": [[4.75, 7.036, 8.47], [2.42, 5.132, 5.724], [0.911, 1.338, 5.989], [9.968, 1.146, 5.22], [8.566, 0.789, 11.863], [7.376, 5.656, 9.163], [4.015, 5.354, 6.102], [6.361, 6.863, 8.68], [9.177, 10.267, 5.653], [10.074, 8.116, 9.492], [3.661, 9.88, 10.998], [8.077, 5.046, 7.823], [2.112, 3.779, 12.398], [3.433, 0.815, 10.298], [6.558, 4.572, 10.099], [0.821, 8.41, 12.428], [3.103, 4.314, 10.022], [10.081, 7.471, 11.998], [4.377, 0.943, 9.023], [2.108, 8.707, 9.364], [1.716, 4.67, 9.237], [4.184, 5.686, 7.711], [3.152, 8.392, 10.601], [8.884, 2.545, 7.935], [4.571, 6.675, 5.314], [6.017, 2.934, 6.077], [1.333, 4.062, 6.318], [7.144, 1.041, 11.293], [2.239, 7.776, 11.821], [3.992, 8.927, 15.396], [1.87, 0.982, 10.003], [9.097, 10.41, 7.293], [0.585, 3.569, 11.791], [2.568, 8.235, 5.333], [3.802, 2.011, 11.392], [8.727, 3.839, 6.962], [0.59, 9.915, 11.805], [6.94, 1.052, 9.661], [7.56, 3.459, 5.872], [9.084, 7.571, 10.69], [10.188, 4.301, 6.325], [6.445, 2.471, 11.798], [1.618, 2.688, 5.483], [0.97, 7.788, 8.686], [1.41, 6.23, 8.93], [0.486, 0.685, 10.799], [4.386, 8.223, 7.41], [0.339, 1.956, 11.803], [6.209, 0.022, 7.329], [9.852, 0.642, 9.673], [0.701, 8.116, 7.151], [10.209, 9.089, 5.133], [0.57, 4.091, 10.247], [3.428, 3.639, 11.448], [6.171, 10.5, 5.699], [0.667, 1.459, 7.589], [8.579, 6.143, 10.119], [4.73, 4.336, 12.062], [4.154, 7.32, 9.932], [5.818, 1.536, 5.238], [7.659, 10.104, 5.123], [1.819, 3.884, 7.839], [4.148, 8.184, 5.787], [5.887, 1.155, 8.439], [1.2, 8.951, 5.847], [4.926, 4.071, 5.685], [9.696, 1.158, 8.179], [5.078, 9.391, 5.198], [7.204, 4.768, 12.766], [6.294, 4.1, 11.635], [1.77, 10.483, 5.859], [5.759, 2.565, 7.648], [3.7, 3.511, 18.266], [4.401, 2.602, 22.453], [0.4, 9.606, 20.864], [5.708, 4.24, 16.934], [5.204, 1.178, 17.443], [5.884, 9.84, 18.68], [7.067, 7.852, 21.35], [2.046, 6.315, 17.233], [4.403, 6.101, 22.451], [3.258, 0.853, 22.874], [9.377, 0.383, 18.793], [5.7, 7.851, 22.822], [6.805, 8.337, 14.166], [0.403, 6.104, 20.864], [5.651, 9.605, 20.866], [9.852, 7.832, 19.221], [0.448, 4.352, 22.819], [8.177, 2.602, 21.061], [8.179, 6.103, 21.059], [1.799, 2.562, 18.399], [4.492, 7.068, 17.426], [2.619, 4.134, 15.501], [7.325, 3.922, 19.054], [3.806, 5.214, 16.651], [10.403, 2.896, 17.912], [2.37, 1.612, 16.626], [8.507, 4.353, 22.872], [0.594, 6.151, 18.727], [5.648, 2.604, 20.865], [3.259, 7.854, 22.874], [5.743, 0.701, 14.905], [1.862, 7.926, 19.186], [0.398, 2.602, 20.861], [9.652, 2.602, 22.449], [3.256, 4.353, 22.877], [0.442, 2.222, 14.462], [5.698, 4.352, 22.822], [9.655, 9.602, 22.452], [6.853, 1.057, 19.278], [9.652, 6.102, 22.449], [0.451, 0.854, 22.821], [7.723, 4.664, 17.037], [1.816, 4.353, 21.348], [2.929, 9.604, 21.062], [3.994, 0.352, 16.032], [5.651, 6.102, 20.865], [9.637, 8.906, 17.005], [9.141, 10.44, 14.883], [7.118, 6.576, 16.647], [8.509, 0.855, 22.876], [4.403, 9.603, 22.451], [7.066, 0.853, 21.351], [6.945, 8.167, 19.205], [0.342, 9.566, 18.661], [8.345, 7.735, 17.849], [8.677, 4.719, 15.326], [2.926, 2.604, 21.063], [2.93, 6.102, 21.062], [5.571, 2.825, 18.493], [5.699, 0.854, 22.823], [1.815, 0.852, 21.347], [5.671, 7.707, 15.711], [4.395, 6.312, 14.979], [8.178, 9.603, 21.068], [1.818, 7.853, 21.348], [1.661, 0.767, 19.221], [8.509, 7.85, 22.876], [0.45, 7.854, 22.82], [7.065, 4.353, 21.348], [1.499, 4.45, 19.272], [7.567, 0.765, 15.707], [8.841, 2.211, 18.851], [4.024, 9.578, 18.05], [6.81, 9.4, 16.879], [8.025, 2.263, 14.244], [4.997, 1.288, 13.149], [8.511, 3.937, 13.78], [9.26, 5.782, 17.89], [9.605, 1.17, 13.439], [7.796, 2.346, 17.068], [0.173, 9.305, 15.454], [6.386, 8.666, 12.458], [4.775, 8.003, 12.443], [7.736, 8.321, 11.175], [2.064, 2.496, 14.957], [6.073, 0.022, 12.036], [3.351, 1.311, 14.266], [1.2, 8.442, 13.986], [9.965, 4.235, 12.681], [2.9, 8.113, 17.619], [1.635, 9.291, 16.917], [3.318, 7.717, 13.81]]}, "structure_after_r2SCAN": {"cell_angstrom": [10.5, 10.5, 28.0], "elements": "Si O Si O O Si Si O Si O O O O Si O Si O O O O Si O Si O O Si Si Si O O O O Si O O Si O O O Si O O O Si O Si O O O O O O O Si Si O O O O O O O Si Si Si O Si O O Si O O O Hf O O O Hf Hf O Hf O O O O O O O O O O Hf O O O Hf O O O Hf O O O O O Hf O O O Hf O Hf O Hf Hf O Hf O O O O O Hf Hf O Hf Hf O O O Hf O Hf Hf O O Hf O O O Hf O Hf Hf O O O Mg Ti O Mg O Mg Ti O O Ti O O O O Ti O Mg", "tags": "00001100011011111111101000011110101011010100110101001100111000000000110012211121221212212221111111212211222122122122121112221111221221122122211111111111111111111111", "positions_angstrom": [[4.75, 7.036, 8.47], [2.42, 5.132, 5.724], [0.911, 1.338, 5.989], [9.968, 1.146, 5.22], [8.574, 0.984, 11.895], [7.392, 5.682, 9.156], [4.015, 5.354, 6.102], [6.361, 6.863, 8.68], [9.177, 10.267, 5.653], [10.082, 8.118, 9.477], [3.61, 9.934, 10.996], [8.077, 5.046, 7.823], [2.145, 3.878, 12.374], [3.43, 0.864, 10.286], [6.542, 4.596, 10.043], [0.844, 8.506, 12.43], [3.132, 4.367, 9.988], [10.091, 7.557, 12.016], [4.384, 0.928, 9.015], [2.111, 8.712, 9.353], [1.739, 4.696, 9.213], [4.184, 5.686, 7.711], [3.154, 8.425, 10.604], [8.884, 2.545, 7.935], [4.571, 6.675, 5.314], [6.017, 2.934, 6.077], [1.333, 4.062, 6.318], [7.164, 1.182, 11.279], [2.238, 7.815, 11.824], [4.128, 9.288, 15.388], [1.876, 1.079, 9.973], [9.097, 10.41, 7.293], [0.627, 3.64, 11.762], [2.568, 8.235, 5.333], [3.827, 2.085, 11.346], [8.727, 3.839, 6.962], [0.614, 9.964, 11.73], [6.956, 1.135, 9.649], [7.56, 3.459, 5.872], [9.102, 7.62, 10.69], [10.188, 4.301, 6.325], [6.474, 2.615, 11.806], [1.618, 2.688, 5.483], [0.97, 7.788, 8.686], [1.422, 6.241, 8.895], [0.505, 0.757, 10.787], [4.386, 8.223, 7.41], [0.39, 2.03, 11.801], [6.209, 0.022, 7.329], [9.846, 0.691, 9.686], [0.701, 8.116, 7.151], [10.209, 9.089, 5.133], [0.594, 4.126, 10.217], [3.454, 3.704, 11.414], [6.171, 10.5, 5.699], [0.667, 1.459, 7.589], [8.571, 6.181, 10.14], [4.729, 4.424, 12.048], [4.153, 7.343, 9.93], [5.818, 1.536, 5.238], [7.659, 10.104, 5.123], [1.819, 3.884, 7.839], [4.148, 8.184, 5.787], [5.887, 1.155, 8.439], [1.2, 8.951, 5.847], [4.926, 4.071, 5.685], [9.696, 1.158, 8.179], [5.078, 9.391, 5.198], [7.174, 5.068, 12.63], [6.291, 4.23, 11.6], [1.77, 10.483, 5.859], [5.759, 2.565, 7.648], [4.001, 4.055, 18.135], [4.734, 3.239, 22.327], [0.734, 10.243, 20.739], [5.994, 4.8, 16.814], [5.454, 1.691, 17.338], [6.177, 10.416, 18.609], [7.4, 8.489, 21.225], [2.266, 6.927, 17.037], [4.737, 6.738, 22.326], [3.591, 1.49, 22.749], [9.705, 1.003, 18.677], [6.033, 8.488, 22.697], [6.931, 8.628, 14.04], [0.736, 6.741, 20.739], [5.985, 10.242, 20.741], [10.131, 8.469, 19.146], [0.782, 4.989, 22.694], [8.51, 3.239, 20.936], [8.513, 6.74, 20.934], [2.053, 3.2, 18.312], [4.722, 7.501, 17.37], [2.781, 4.609, 15.441], [7.627, 4.535, 18.939], [4.023, 5.653, 16.598], [10.662, 3.543, 17.79], [2.612, 2.176, 16.595], [8.841, 4.99, 22.747], [0.868, 6.795, 18.614], [5.982, 3.24, 20.74], [3.593, 8.49, 22.748], [5.853, 1.009, 14.87], [2.154, 8.538, 19.01], [0.731, 3.238, 20.736], [9.986, 3.238, 22.324], [3.59, 4.99, 22.752], [0.638, 2.418, 14.466], [6.032, 4.988, 22.696], [9.989, 10.238, 22.327], [7.159, 1.655, 19.152], [9.986, 6.738, 22.324], [0.784, 1.49, 22.696], [8.002, 5.289, 16.954], [2.149, 4.99, 21.223], [3.263, 10.24, 20.937], [4.086, 0.775, 16.08], [5.985, 6.739, 20.739], [10.043, 9.478, 16.919], [9.19, 10.902, 14.879], [7.387, 7.169, 16.609], [8.843, 1.491, 22.751], [4.736, 10.24, 22.326], [7.399, 1.49, 21.226], [7.262, 8.77, 19.108], [0.68, 10.198, 18.546], [8.662, 8.367, 17.741], [8.822, 5.257, 15.174], [3.26, 3.24, 20.938], [3.264, 6.738, 20.937], [5.904, 3.376, 18.348], [6.033, 1.491, 22.698], [2.149, 1.489, 21.222], [5.868, 8.148, 15.672], [4.673, 6.71, 14.934], [8.511, 10.24, 20.943], [2.151, 8.489, 21.223], [1.986, 1.395, 19.108], [8.842, 8.487, 22.751], [0.784, 8.491, 22.695], [7.399, 4.989, 21.223], [1.837, 5.11, 19.128], [7.649, 1.25, 15.709], [9.118, 2.816, 18.725], [4.36, 10.042, 17.934], [7.142, 9.935, 16.825], [8.079, 2.731, 14.2], [5.076, 1.479, 13.13], [8.515, 4.379, 13.7], [9.567, 6.408, 17.758], [9.607, 1.596, 13.423], [7.985, 2.917, 16.997], [0.437, 9.942, 15.316], [6.422, 8.821, 12.357], [4.802, 8.164, 12.388], [7.774, 8.442, 11.084], [2.232, 2.926, 14.898], [6.063, 0.17, 11.974], [3.468, 1.688, 14.247], [1.268, 8.708, 13.965], [9.999, 4.325, 12.62], [3.166, 8.616, 17.393], [2.023, 10.023, 16.746], [3.432, 7.994, 13.85]]}, "run_times": ["melt and quench of 2 cells with the learned potential PET-MAD, 64 runs (164 atoms): 3,174 to 5,339 s each on 4 vCPUs (AMD EPYC, Intel Xeon).", "r²SCAN relaxation, 128 runs (164 atoms): 105 to 850 s each on 16 vCPUs (AMD EPYC, Intel Xeon).", "HSE06 single point, 4 runs (164 atoms): 424 to 1,184 s each on 16 vCPUs (AMD EPYC, Intel Xeon)."]}